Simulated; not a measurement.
{"formula": "Ni2Pd3O8", "space_group": "C2/m", "property": "electric field gradients and quadrupole couplings", "method": {"name": "r²SCAN+U (U = 2.4 eV on Ni)", "program": "our DFT code", "known_error": "In our tests on 74 crystals, none a known magnet or with a U, 83 quadrupole couplings lay typically 10% from the measured ones, but small ones can be far off, and in four salts with nearly degenerate d orbitals Fe's Mössbauer splittings were mostly 1.6 to 3 times too large."}, "notes": ["The gradients are for atoms at rest. Vzz is the tensor's principal value of largest size. A coupling is the size of eQVzz/h, for the isotope's tabulated quadrupole moment Q (Stone, IAEA, INDC(NDS)-0833, 2021). A site's number counts its element's sites in the structure's order.", "The gradient at Ni is less sure than the known error says. In our repeats of gradients over 0.3 × 10²¹ V/m² that passed our other checks, our DFT code's and VASP's sizes differed by over a quarter at 17 of 48 sites of Ni and 12 of 44 of Ir, against 4% of all others.", "The gradients are those of the magnetic state, whose order, uneven filling of the orbitals or slight distortion can give a site a gradient or an asymmetry that the structure's symmetry forbids. Where it makes a site's atoms differ, the largest is given. An NQR line leaves out the hyperfine field of that order, which would split it.", "The remaining notes are on the crystal's structure and ground state.", "In our tests on oxides of divalent Mn or Ni, the gap in r²SCAN with a U was mostly too narrow, by up to 1.8 eV.", "r²SCAN+U can choose the wrong magnetic order, or give one to a crystal that really has none."], "caution": "Some of these results are doubtful; see the notes after them.", "structure": {"cell": {"a": 9.408, "b": 5.925, "c": 5.149, "beta": 97.36}, "sites": [["Ni", "4i", 0.2945, 0, 0.9416], ["Pd", "2a", 0, 0, 0], ["Pd", "4h", 0, 0.2526, 0.5], ["O", "4i", 0.1095, 0, 0.3547], ["O", "4i", 0.3865, 0, 0.6247], ["O", "8j", 0.1249, 0.2317, 0.8515]], "relaxed_in": "r²SCAN+U (U = 2.4 eV on Ni)", "starting_structure": "a calculated one from the Alexandria database"}, "values": {"sites": {"Ni": {"Vzz_1e21_V_per_m2": 3.1, "asymmetry": 0.09, "isotope": "61Ni", "quadrupole_coupling_size_MHz": 12.1, "highest_NQR_line_MHz": 6.07}, "Pd1": {"Vzz_1e21_V_per_m2": null}, "Pd2": {"Vzz_1e21_V_per_m2": null}, "O1": {"Vzz_1e21_V_per_m2": -4.6, "asymmetry": 0.43, "Vzz_axis": "along a", "isotope": "17O", "quadrupole_coupling_size_MHz": 2.85, "highest_NQR_line_MHz": 0.825}, "O2": {"Vzz_1e21_V_per_m2": -15.8, "asymmetry": 0.14, "Vzz_axis": "at 67° to its shortest bond (to Ni)", "isotope": "17O", "quadrupole_coupling_size_MHz": 9.78, "highest_NQR_line_MHz": 2.92}, "O3": {"Vzz_1e21_V_per_m2": -9.72, "asymmetry": 0.23, "Vzz_axis": "at 54° to its shortest bond (to Ni)", "isotope": "17O", "quadrupole_coupling_size_MHz": 6.02, "highest_NQR_line_MHz": 1.79}}}, "ground_state": {"method": "r²SCAN+U", "program": "our DFT code", "energy_above_hull_meV_per_atom": 35, "magnetic_order": "antiferromagnetic"}, "notes_on_the_results": {"notes": ["In 10²¹ V/m², Vzz comes out as −3.2 (asymmetry 0.08) at Pd1 and +2.27 (asymmetry 0.62) at Pd2. That isn't given as a value, since it's what is left of large parts that cancel, on which our codes have disagreed.", "By Löwdin's projections, O1's p orbital along the axis of Vzz holds 1.68 electrons, and the two across it 1.57 each on average; O2's p orbital along the axis of Vzz holds 1.89 electrons, and the two across it 1.52 each on average; O3's p orbital along the axis of Vzz holds 1.83 electrons, and the two across it 1.58 each on average. These counts move charge from anions to cations, so they compare only between sites with like neighbours, and to about 0.03 electron. In our tests such counts followed large changes of a gradient, but not always those of about 10%."]}, "run_times": {"this_property": ["Our DFT code, r²SCAN+U single point with electric field gradients (13 atoms, 288 k-points, spin-polarised): 58 s on 16 vCPUs (AMD EPYC).", "Our DFT code, r²SCAN+U single point (13 atoms, 288 k-points, spin-polarised): 54 s on 16 vCPUs (AMD EPYC).", "Together these used 30 vCPU-minutes."]}}